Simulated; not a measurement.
{"formula": "YbAu4", "space_group": "I4/m", "property": "a calculation that gave no result", "of": {"calculation": "small strains"}, "method": {"name": "small strains, for the crystal as relaxed in r²SCAN", "program": "The DFT code for the ground state"}, "notes": ["The remaining notes are on the crystal's structure and ground state.", "r²SCAN binds trivalent Yb too weakly, by about 0.6 eV for each Yb atom beyond its usual error, and divalent YbCl₂ by 0.4, in our tests against measurement. It also puts Yb's filled 4f levels too high, which narrows the gap of a compound of divalent Yb or closes it."], "caution": "The crystal's structure or ground state is in some doubt; see the notes after the results.", "structure": {"cell": {"a": 6.684, "c": 4.267}, "sites": [["Yb", "2a", 0, 0, 0], ["Au", "8h", 0.1981, 0.4064, 0]], "relaxed_in": "r²SCAN", "starting_structure": "a measured one from the Crystallography Open Database"}, "ground_state": {"method": "r²SCAN", "program": "dft", "energy_above_hull_meV_per_atom": 1, "magnetic_order": "antiferromagnetic"}, "notes_on_the_results": {"notes": ["A strained cell's electrons did not reach self-consistency.", "The remaining notes are on the crystal's structure and ground state.", "Its volume ends 5% larger than in the measured structure from which it began, which is beyond the usual error.", "DFT often gives a metal weak moments that the real one lacks, so this one's may not be real.", "Spin–orbit coupling takes the ground state's density of states at the Fermi level from 0.95 to 1.65 per eV per atom. So large a change may come from a sharp peak, and is then unreliable.", "Spin–orbit coupling takes the ground state's largest spin moment from 0.34 to 0.21 μB."]}, "run_times": {"this_calculation": ["r²SCAN relaxation in a fixed cell for the elastic constants, with its SCF unconverged, 16 runs (10 atoms, 700 k-points, spin-polarised): 4.7 to 13 min each on 16 vCPUs (AMD EPYC), summing to 2.3 h.", "r²SCAN relaxation in a fixed cell for the elastic constants, 5 runs (10 atoms, 700 k-points, spin-polarised): from 9.4 min to 20 min (both of those: 3 steps) on 16 vCPUs (AMD EPYC), summing to 67 min.", "Together these used 55 vCPU-hours."]}}